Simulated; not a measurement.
{"formula": "AgNb2O6", "space_group": "P2_1/c", "property": "electronic permittivity and Born charges", "method": {"name": "HSE06 perturbation theory, with the ions held, on the structure from r²SCAN, in its magnetic order", "program": "dft", "known_error": "In our tests of HSE06 on 15 magnetic insulators, beside four in which it gave no value or didn't finish, the electronic permittivity was typically 6% from the measured one, and no crystal's mean error was much over 10%, except in two compounds of Eu, whose values were 20 and 51% too high, but no tested crystal had a moment on a 4d or 5d metal."}, "notes": ["The indices and the reflectance, at normal incidence, hold well below the gap and above the vibrations, and the polarisability is by Clausius and Mossotti's relation. A single permittivity is a mean over directions, and the single index and the reflectance follow from the mean electronic permittivity. The principal indices are listed lowest first, and the birefringence is their spread.", "Tensors have x along a and y in the plane of a and b, and a Born tensor is that of the atom at its site's listed position, with a row for each direction of the field. An element's sites are numbered in the structure's order.", "The structure's stability wasn't tested in HSE06.", "The remaining notes are on the crystal's structure and ground state.", "r²SCAN can choose the wrong magnetic order, or give one to a crystal that really has none."], "caution": "Some of these results are doubtful; see the notes after them.", "structure": {"cell": {"a": 4.846, "b": 4.868, "c": 10.472, "beta": 115.19}, "sites": [["Ag", "2a", 0, 0, 0], ["Nb", "4e", 0.3241, -0.0115, 0.33], ["O", "4e", 0.0284, 0.1838, 0.8182], ["O", "4e", 0.3168, 0.679, 0.9968], ["O", "4e", 0.4128, 0.2548, 0.7004]], "relaxed_in": "r²SCAN", "starting_structure": "a calculated one from the Open Quantum Materials Database"}, "values": {"electronic_permittivity": 6.59, "refractive_index": 2.57, "principal_refractive_indices": [2.399, 2.557, 2.732], "birefringence": 0.334, "reflectance_below_the_gap": 0.193, "electronic_polarisability_Å3_per_formula_unit": 17.4, "electronic_permittivity_tensor": [[6.77, 0, -0.84], [0, 6.54, 0], [-0.84, 0, 6.45]], "born_charges_e": [{"site": "Ag", "mean": 2.54, "tensor": [[2.55, -0.68, -0.33], [-0.67, 2.53, -0.18], [-0.7, -0.24, 2.54]]}, {"site": "Nb", "mean": 7.69, "tensor": [[7.77, -0.61, -1.02], [-0.75, 7.29, -0.59], [-0.04, 0.68, 8.01]]}, {"site": "O1", "mean": -2.94, "tensor": [[-2.89, -1.81, -0.67], [-1.48, -2.71, -0.43], [-0.71, -0.47, -3.21]]}, {"site": "O2", "mean": -2.91, "tensor": [[-2.41, 1.33, 0.68], [1.29, -2.33, -0.42], [0.18, -0.31, -3.98]]}, {"site": "O3", "mean": -3.12, "tensor": [[-3.75, 2.18, 1.18], [2.39, -3.51, -1.2], [0.92, -0.9, -2.1]]}]}, "ground_state": {"method": "r²SCAN", "program": "dft", "energy_above_hull_meV_per_atom": 53, "magnetic_order": "antiferromagnetic"}, "notes_on_the_results": {"notes": ["Where the gap without exact exchange is narrow or closed, as it is here, HSE06's electronic permittivity can be far off.", "The remaining notes are on the crystal's structure and ground state.", "Without a U, the gap in r²SCAN of a compound with moments on an open d shell can be several times too narrow."]}, "run_times": {"this_property": ["HSE06 single point (36 atoms, 24 k-points, spin-polarised): 1.9 min on 16 vCPUs (Intel Xeon).", "HSE06 DFPT permittivity and Born charges with their ground state (36 atoms, 24 k-points, further k-points of its own for the field's response, spin-polarised): 7.7 min on 32 vCPUs (AMD EPYC).", "Together these used 4.6 vCPU-hours."]}}